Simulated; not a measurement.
{"formula": "Fe3Co4Al", "space_group": "P4/mmm", "property": "vacancy", "of": {"defect": "Co vacancy", "charge": 0}, "method": {"name": "r²SCAN supercell, relaxed in a fixed cell", "program": "dft", "known_error": "In 25 pure metals the vacancy's energy was 0.3 eV from the measured one on average and up to 1.1 eV off; no alloy or metallic compound was checked, and of magnetic compounds only two oxides, whose O vacancies were 0.3 and 0.9 eV too high."}, "notes": ["It is in a ferromagnetic supercell of 64 atoms that repeats every 9.8 Å.", "In the compound the chemical potential of Co is at most its element's, and wherever it is lower, the vacancy costs less by as much.", "The remaining notes are on the crystal's structure and ground state.", "r²SCAN can give a metal moments that are too large, or that the real one lacks, and can choose the wrong order."], "caution": "Some of these results are doubtful; see the notes after them.", "values": {"formation_energy_with_its_atom_put_in_its_element_eV": 1.99, "the_same_with_no_atom_moved_eV": 2.2, "element_as": "ferromagnetic fcc Co (space group Fm-3m, lower in r²SCAN than its usual form)", "change_of_net_moment_muB": -2.8}, "structure": {"cell": {"a": 4.013, "c": 5.683}, "sites": [["Fe", "1a", 0, 0, 0], ["Fe", "1b", 0, 0, 0.5], ["Fe", "1c", 0.5, 0.5, 0], ["Co", "4i", 0, 0.5, 0.2445], ["Al", "1d", 0.5, 0.5, 0.5]], "relaxed_in": "r²SCAN", "starting_structure": "a calculated one from the Alexandria database"}, "ground_state": {"method": "r²SCAN", "program": "dft", "energy_above_hull_meV_per_atom": 0, "magnetic_order": "ferromagnetic"}, "notes_on_the_results": {"notes": ["The energy with no atom moved is rough, since it adds the gain by relaxing as found on the relaxation's coarser k-points.", "Relaxing moves the nearest atoms: 6 Fe by 0.06 Å inwards on average; 2 Al by 0.10 Å inwards; 6 Co by 0.02 Å outwards on average.", "The final run's finer k-points raised the vacancy's energy by 0.11 eV, which is included. A learned potential (PET-OMat) gave DFT its first guess, and found no other low minimum by pushing the atoms around this vacancy."]}, "run_times": {"this_property": ["The learned potential PET-OMat, relaxations of a supercell with a vacancy (63 atoms, 1 defect position): 31 s on 16 vCPUs (AMD EPYC).", "r²SCAN relaxation in a fixed cell, 2 runs (3×3×3 k-mesh, spin-polarised, 4 steps): 3.4 min (63 atoms) and 4.6 min (64 atoms) on 16 vCPUs (Intel Xeon).", "r²SCAN single point, 3 runs (spin-polarised): from 24 s (8 atoms, 216 k-points) to 2.5 min (63 atoms, 3×3×3 k-mesh) on 4 vCPUs, summing to 3.7 min.", "r²SCAN single point (63 atoms, 192 k-points, spin-polarised): 7.6 min on 16 vCPUs (Intel Xeon).", "Together these used 4.5 vCPU-hours.", "Its runs, timed or not, include those on the perfect crystal, but not any shared ones behind its element's energy."]}}